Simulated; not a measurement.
{"formula": "TlV3O6(SeO3)2", "space_group": "P6_3", "property": "spin–orbit splittings at the band edges", "method": {"name": "r²SCAN with spin–orbit coupling", "program": "dft", "known_error": "In our tests on 11 semiconductors with no atom heavier than tellurium, r²SCAN's split-off energies were typically 5% under the measured ones (in Carrier and Wei, arXiv:cond-mat/0403409), while its gaps are usually too narrow, and its spin splittings have had only one test against measurement (Sakano et al., arXiv:1205.3005)."}, "notes": ["The bands, and so the gap, were made self-consistent with spin–orbit coupling, with no atom moved.", "Coordinates of k are in the reciprocal axes of the conventional cell.", "The remaining notes are on the crystal's structure and ground state.", "In our tests on thirteen oxides of pentavalent V, the gap in r²SCAN was from 13% narrower than the measured one to 30% wider, and more often wider."], "structure": {"cell": {"a": 7.06, "c": 11.287}, "sites": [["Tl", "2b", "1/3", "2/3", 0.016], ["V", "6c", 0.1233, 0.3343, 0.3615], ["Se", "2a", 0, 0, 0.1363], ["Se", "2b", "1/3", "2/3", 0.5922], ["O", "6c", 0.0797, 0.5396, 0.3354], ["O", "6c", 0.1179, 0.8656, 0.2027], ["O", "6c", 0.1239, 0.8707, 0.8953], ["O", "6c", 0.1983, 0.7828, 0.5268]], "relaxed_in": "r²SCAN+rVV10", "starting_structure": "a calculated one from the Materials Project"}, "values": {"r²SCAN_gap_without_the_coupling_eV": 2.81, "r²SCAN_gap_with_the_coupling_eV": 2.79, "valence_top_at": "near k = (0.33, 0.33, 0.17)", "conduction_bottom_at": "near k = (0, 0, 0.33)", "valence_spin_splitting_meV": 0, "conduction_spin_splitting_meV": 13, "conduction_spin_splitting_coefficient_α_eV_Å": 0.07}, "ground_state": {"method": "r²SCAN+rVV10", "program": "dft", "energy_above_hull_meV_per_atom": 0, "magnetic_order": "none"}, "notes_on_the_results": {"notes": ["Without the coupling, neither edge is a threefold level that lies clear of the other bands, so no split-off energy is given.", "Spins at the valence edge: the band's two branches lie within 1 meV of each other. The edge is a valley away from the k-points at which time reversal makes them meet, so it has no linear coefficient.", "Spins at the conduction edge: the band's two branches lie 13 meV apart. The edge lies 0.093 Å⁻¹ from A, where time reversal makes them meet, and 4.0 meV lower than the band there. Near A they part by 2αk, with a linear coefficient α of 0.07 eV Å along [0 0 1] and next to nothing across it. The spins keep mostly to one axis, along [0 0 1]. Their component along it makes up 100% of their squared length, with each direction of k weighted by its splitting squared. Rashba's pattern makes up 0% of the spins' squared length, with the same weights."]}, "run_times": {"this_property": ["r²SCAN single point (36 atoms, 32 k-points): 42 s on 4 vCPUs (Intel Xeon).", "r²SCAN single point (36 atoms, 108 k-points): 18 s on 16 vCPUs (AMD EPYC).", "r²SCAN single point with band energies, 3 runs (36 atoms, 32 k-points): from 13 s (bands at 9 k-points) to 45 s (bands at 25 k-points) on 16 vCPUs, summing to 93 s.", "r²SCAN+SOC single point with band energies (36 atoms, 32 k-points, with a search for the band edges over many further k-points): 4.8 min on 16 vCPUs (AMD EPYC).", "Together these used 1.8 vCPU-hours."]}}